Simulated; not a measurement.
{"series": "the step X–Y + H₂ → X–H + H–Y (X and Y are the bond's own atoms), at the bonds of one interface in a stack of Al₂O₃ on Al₀.₂₅Ga₀.₇₅N(0001), at interface 1, the Ga face, (0001), of Al₀.₂₅Ga₀.₇₅N under Al₂O₃", "what_changes": "the bond", "about": "These values are gathered from the members' own records, and the series may have further members that aren't given here. A pair of members is compared in the methods that have both. The methods disagree on it if two put it in opposite orders, each by more than any stated margin, and it's otherwise too close to tell if one is within that margin. Signs are counted likewise. A percentage is null where the mean size is within the margin. Agreement between methods doesn't show that they're right.", "quantities": [{"quantity": "the barrier from the start, in eV", "methods_and_checks": ["Plane-wave PAW DFT, with waves that fade out about a cutoff of 510 eV and end at 561, the one k-point (¼, ¼, ¼) and 0.01 eV of Gaussian smearing. A learned potential proposed each route, and r²SCAN and HSE06 each relaxed its ends and its elastic band, unless a member's note says otherwise. The other hybrids are single points on HSE06's path, and the other functionals on r²SCAN's. Each member has its own lowest route, so the partner atoms can differ, as well as what the series changes. A route has a start and an end. Each is this route's own local minimum, with the reactants or the products side by side, and their lowest form can lie well under it. Against 10 measured activation energies of H₂'s reaction with dangling bonds and of the H's loss, with zero-point terms, HSE06 was 0.35 eV off on average (16% of their size). That missed our marks, but beat predicting no change between like cases. The others' mean misses were: HISS 0.36 eV (17%), r²SCAN 0.39 eV (18%). At the Si and Ge of a channel, its barriers counted from H₂ in the gas were on average 0.33 eV too low (21%), and its energies to free an H atom 0.48 eV too high (18%). Some of the measured barriers count from H₂ dissolved in the oxide, which could move that first error by 0.1 eV (6%) either way. Those are all in Si, SiGe, SiC or SiO₂, and no other material's, passivant's or step's energy was checked. On Al₂O₃ on Al₀.₂₅Ga₀.₇₅N(0001): The disorder of so small a cell leaves a built-in field of about 0.6 V/nm in the film, in HSE06, which shifts its levels with depth. The Al₂O₃ has partly ordered, following the crystal, with its O in five planes, so it is no true glass, though its band edges are taken as the glass's."], "members": [{"member": "one of the stack's own Al–O bonds, at Al230–O158, 1.6 Å into the amorphous Al₂O₃ from interface 1, the Ga face, (0001), of Al₀.₂₅Ga₀.₇₅N under Al₂O₃", "note": "In r²SCAN the end lies under 0.03 eV below the top, and so is hardly a minimum.", "HSE06": 0.34, "HISS": 0.34, "r²SCAN": 0.37, "r²SCAN+rVV10": 0.38, "RPBE": 0.49}, {"member": "one of the stack's own Ga–O bonds, at Ga137–O152, 0.1 Å into the amorphous Al₂O₃ from interface 1, the Ga face, (0001), of Al₀.₂₅Ga₀.₇₅N under Al₂O₃", "HSE06": 0.87, "HISS": 0.83, "r²SCAN": 1.01, "r²SCAN+rVV10": 1.02, "RPBE": 1.15}], "agreement": {"margin": 0.05, "all methods": {"on_each_member's_sign": {"agree": 2, "disagree": 0}, "on_each_pair's_order": {"agree": 1, "disagree": 0}}, "HISS against HSE06": {"on_each_member's_sign": {"agree": 2, "disagree": 0}, "on_each_pair's_order": {"agree": 1, "disagree": 0}, "mean_difference": -0.02, "mean_absolute_difference_as_percent_of_the_mean_size": 3.3, "mean_absolute_difference_in_changes_between_members_as_percent_of_their_mean_size": 7.5}, "r²SCAN against HSE06": {"on_each_member's_sign": {"agree": 2, "disagree": 0}, "on_each_pair's_order": {"agree": 1, "disagree": 0}, "mean_difference": 0.085, "mean_absolute_difference_as_percent_of_the_mean_size": 14.0, "mean_absolute_difference_in_changes_between_members_as_percent_of_their_mean_size": 20.8}, "r²SCAN+rVV10 against HSE06": {"on_each_member's_sign": {"agree": 2, "disagree": 0}, "on_each_pair's_order": {"agree": 1, "disagree": 0}, "mean_difference": 0.095, "mean_absolute_difference_as_percent_of_the_mean_size": 15.7, "mean_absolute_difference_in_changes_between_members_as_percent_of_their_mean_size": 20.8}, "RPBE against HSE06": {"on_each_member's_sign": {"agree": 2, "disagree": 0}, "on_each_pair's_order": {"agree": 1, "disagree": 0}, "mean_difference": 0.215, "mean_absolute_difference_as_percent_of_the_mean_size": 35.5, "mean_absolute_difference_in_changes_between_members_as_percent_of_their_mean_size": 24.5}}}, {"quantity": "the reverse barrier, in eV", "methods_and_checks": ["Plane-wave PAW DFT, with waves that fade out about a cutoff of 510 eV and end at 561, the one k-point (¼, ¼, ¼) and 0.01 eV of Gaussian smearing. A learned potential proposed each route, and r²SCAN and HSE06 each relaxed its ends and its elastic band, unless a member's note says otherwise. The other hybrids are single points on HSE06's path, and the other functionals on r²SCAN's. Each member has its own lowest route, so the partner atoms can differ, as well as what the series changes. A route has a start and an end. Each is this route's own local minimum, with the reactants or the products side by side, and their lowest form can lie well under it. Against 10 measured activation energies of H₂'s reaction with dangling bonds and of the H's loss, with zero-point terms, HSE06 was 0.35 eV off on average (16% of their size). That missed our marks, but beat predicting no change between like cases. The others' mean misses were: HISS 0.36 eV (17%), r²SCAN 0.39 eV (18%). At the Si and Ge of a channel, its barriers counted from H₂ in the gas were on average 0.33 eV too low (21%), and its energies to free an H atom 0.48 eV too high (18%). Some of the measured barriers count from H₂ dissolved in the oxide, which could move that first error by 0.1 eV (6%) either way. Those are all in Si, SiGe, SiC or SiO₂, and no other material's, passivant's or step's energy was checked. On Al₂O₃ on Al₀.₂₅Ga₀.₇₅N(0001): The disorder of so small a cell leaves a built-in field of about 0.6 V/nm in the film, in HSE06, which shifts its levels with depth. The Al₂O₃ has partly ordered, following the crystal, with its O in five planes, so it is no true glass, though its band edges are taken as the glass's."], "members": [{"member": "one of the stack's own Al–O bonds, at Al230–O158, 1.6 Å into the amorphous Al₂O₃ from interface 1, the Ga face, (0001), of Al₀.₂₅Ga₀.₇₅N under Al₂O₃", "note": "In r²SCAN the end lies under 0.03 eV below the top, and so is hardly a minimum.", "HSE06": 0.05, "HISS": 0.07, "r²SCAN": 0.01, "r²SCAN+rVV10": 0.01, "RPBE": 0.0}, {"member": "one of the stack's own Ga–O bonds, at Ga137–O152, 0.1 Å into the amorphous Al₂O₃ from interface 1, the Ga face, (0001), of Al₀.₂₅Ga₀.₇₅N under Al₂O₃", "HSE06": 0.47, "HISS": 0.47, "r²SCAN": 0.46, "r²SCAN+rVV10": 0.47, "RPBE": 0.5}], "agreement": {"margin": 0.05, "all methods": {"on_each_member's_sign": {"agree": 1, "disagree": 0, "too_close_to_tell": 1}, "on_each_pair's_order": {"agree": 1, "disagree": 0}}, "HISS against HSE06": {"on_each_member's_sign": {"agree": 1, "disagree": 0, "too_close_to_tell": 1}, "on_each_pair's_order": {"agree": 1, "disagree": 0}, "mean_difference": 0.01, "mean_absolute_difference_as_percent_of_the_mean_size": 3.8, "mean_absolute_difference_in_changes_between_members_as_percent_of_their_mean_size": 4.8}, "r²SCAN against HSE06": {"on_each_member's_sign": {"agree": 1, "disagree": 0, "too_close_to_tell": 1}, "on_each_pair's_order": {"agree": 1, "disagree": 0}, "mean_difference": -0.025, "mean_absolute_difference_as_percent_of_the_mean_size": 9.6, "mean_absolute_difference_in_changes_between_members_as_percent_of_their_mean_size": 7.1}, "r²SCAN+rVV10 against HSE06": {"on_each_member's_sign": {"agree": 1, "disagree": 0, "too_close_to_tell": 1}, "on_each_pair's_order": {"agree": 1, "disagree": 0}, "mean_difference": -0.02, "mean_absolute_difference_as_percent_of_the_mean_size": 7.7, "mean_absolute_difference_in_changes_between_members_as_percent_of_their_mean_size": 9.5}, "RPBE against HSE06": {"on_each_member's_sign": {"agree": 1, "disagree": 0, "too_close_to_tell": 1}, "on_each_pair's_order": {"agree": 1, "disagree": 0}, "mean_difference": -0.01, "mean_absolute_difference_as_percent_of_the_mean_size": 15.4, "mean_absolute_difference_in_changes_between_members_as_percent_of_their_mean_size": 19.0}}}, {"quantity": "the reaction energy, in eV", "methods_and_checks": ["Plane-wave PAW DFT, with waves that fade out about a cutoff of 510 eV and end at 561, the one k-point (¼, ¼, ¼) and 0.01 eV of Gaussian smearing. A learned potential proposed each route, and r²SCAN and HSE06 each relaxed its ends and its elastic band, unless a member's note says otherwise. The other hybrids are single points on HSE06's path, and the other functionals on r²SCAN's. Each member has its own lowest route, so the partner atoms can differ, as well as what the series changes. A route has a start and an end. Each is this route's own local minimum, with the reactants or the products side by side, and their lowest form can lie well under it. Against 10 measured activation energies of H₂'s reaction with dangling bonds and of the H's loss, with zero-point terms, HSE06 was 0.35 eV off on average (16% of their size). That missed our marks, but beat predicting no change between like cases. The others' mean misses were: HISS 0.36 eV (17%), r²SCAN 0.39 eV (18%). At the Si and Ge of a channel, its barriers counted from H₂ in the gas were on average 0.33 eV too low (21%), and its energies to free an H atom 0.48 eV too high (18%). Some of the measured barriers count from H₂ dissolved in the oxide, which could move that first error by 0.1 eV (6%) either way. Those are all in Si, SiGe, SiC or SiO₂, and no other material's, passivant's or step's energy was checked. On Al₂O₃ on Al₀.₂₅Ga₀.₇₅N(0001): The disorder of so small a cell leaves a built-in field of about 0.6 V/nm in the film, in HSE06, which shifts its levels with depth. The Al₂O₃ has partly ordered, following the crystal, with its O in five planes, so it is no true glass, though its band edges are taken as the glass's."], "members": [{"member": "one of the stack's own Al–O bonds, at Al230–O158, 1.6 Å into the amorphous Al₂O₃ from interface 1, the Ga face, (0001), of Al₀.₂₅Ga₀.₇₅N under Al₂O₃", "note": "In r²SCAN the end lies under 0.03 eV below the top, and so is hardly a minimum.", "HSE06": 0.29, "HISS": 0.27, "r²SCAN": 0.37, "r²SCAN+rVV10": 0.38, "RPBE": 0.49}, {"member": "one of the stack's own Ga–O bonds, at Ga137–O152, 0.1 Å into the amorphous Al₂O₃ from interface 1, the Ga face, (0001), of Al₀.₂₅Ga₀.₇₅N under Al₂O₃", "HSE06": 0.4, "HISS": 0.36, "r²SCAN": 0.55, "r²SCAN+rVV10": 0.55, "RPBE": 0.64}], "agreement": {"margin": 0.05, "all methods": {"on_each_member's_sign": {"agree": 2, "disagree": 0}, "on_each_pair's_order": {"agree": 1, "disagree": 0}}, "HISS against HSE06": {"on_each_member's_sign": {"agree": 2, "disagree": 0}, "on_each_pair's_order": {"agree": 1, "disagree": 0}, "mean_difference": -0.03, "mean_absolute_difference_as_percent_of_the_mean_size": 8.7, "mean_absolute_difference_in_changes_between_members_as_percent_of_their_mean_size": 18.2}, "r²SCAN against HSE06": {"on_each_member's_sign": {"agree": 2, "disagree": 0}, "on_each_pair's_order": {"agree": 1, "disagree": 0}, "mean_difference": 0.115, "mean_absolute_difference_as_percent_of_the_mean_size": 33.3, "mean_absolute_difference_in_changes_between_members_as_percent_of_their_mean_size": 63.6}, "r²SCAN+rVV10 against HSE06": {"on_each_member's_sign": {"agree": 2, "disagree": 0}, "on_each_pair's_order": {"agree": 1, "disagree": 0}, "mean_difference": 0.12, "mean_absolute_difference_as_percent_of_the_mean_size": 34.8, "mean_absolute_difference_in_changes_between_members_as_percent_of_their_mean_size": 54.5}, "RPBE against HSE06": {"on_each_member's_sign": {"agree": 2, "disagree": 0}, "on_each_pair's_order": {"agree": 1, "disagree": 0}, "mean_difference": 0.22, "mean_absolute_difference_as_percent_of_the_mean_size": 63.8, "mean_absolute_difference_in_changes_between_members_as_percent_of_their_mean_size": 36.4}}}, {"quantity": "the top's height over the separated reactants, with the site neutral, any molecule in the gas and any carrier at the band edge of Al₀.₂₅Ga₀.₇₅N, in eV", "methods_and_checks": ["Plane-wave PAW DFT, with waves that fade out about a cutoff of 510 eV and end at 561, the one k-point (¼, ¼, ¼) and 0.01 eV of Gaussian smearing. A learned potential proposed each route, and r²SCAN and HSE06 each relaxed its ends and its elastic band, unless a member's note says otherwise. The other hybrids are single points on HSE06's path, and the other functionals on r²SCAN's. Each member has its own lowest route, so the partner atoms can differ, as well as what the series changes. A route has a start and an end. Each is this route's own local minimum, with the reactants or the products side by side, and their lowest form can lie well under it. Against 10 measured activation energies of H₂'s reaction with dangling bonds and of the H's loss, with zero-point terms, HSE06 was 0.35 eV off on average (16% of their size). That missed our marks, but beat predicting no change between like cases. The others' mean misses were: HISS 0.36 eV (17%), r²SCAN 0.39 eV (18%). At the Si and Ge of a channel, its barriers counted from H₂ in the gas were on average 0.33 eV too low (21%), and its energies to free an H atom 0.48 eV too high (18%). Some of the measured barriers count from H₂ dissolved in the oxide, which could move that first error by 0.1 eV (6%) either way. Those are all in Si, SiGe, SiC or SiO₂, and no other material's, passivant's or step's energy was checked. On Al₂O₃ on Al₀.₂₅Ga₀.₇₅N(0001): The disorder of so small a cell leaves a built-in field of about 0.6 V/nm in the film, in HSE06, which shifts its levels with depth. The Al₂O₃ has partly ordered, following the crystal, with its O in five planes, so it is no true glass, though its band edges are taken as the glass's."], "members": [{"member": "one of the stack's own Al–O bonds, at Al230–O158, 1.6 Å into the amorphous Al₂O₃ from interface 1, the Ga face, (0001), of Al₀.₂₅Ga₀.₇₅N under Al₂O₃", "note": "In r²SCAN the end lies under 0.03 eV below the top, and so is hardly a minimum.", "HSE06": 2.13, "HISS": 2.11, "r²SCAN": 2.13, "r²SCAN+rVV10": 2.03, "RPBE": 2.66}, {"member": "one of the stack's own Ga–O bonds, at Ga137–O152, 0.1 Å into the amorphous Al₂O₃ from interface 1, the Ga face, (0001), of Al₀.₂₅Ga₀.₇₅N under Al₂O₃", "HSE06": 2.67, "HISS": 2.61, "r²SCAN": 2.76, "r²SCAN+rVV10": 2.67, "RPBE": 3.32}], "agreement": {"margin": 0.05, "all methods": {"on_each_member's_sign": {"agree": 2, "disagree": 0}, "on_each_pair's_order": {"agree": 1, "disagree": 0}}, "HISS against HSE06": {"on_each_member's_sign": {"agree": 2, "disagree": 0}, "on_each_pair's_order": {"agree": 1, "disagree": 0}, "mean_difference": -0.04, "mean_absolute_difference_as_percent_of_the_mean_size": 1.7, "mean_absolute_difference_in_changes_between_members_as_percent_of_their_mean_size": 7.4}, "r²SCAN against HSE06": {"on_each_member's_sign": {"agree": 2, "disagree": 0}, "on_each_pair's_order": {"agree": 1, "disagree": 0}, "mean_difference": 0.045, "mean_absolute_difference_as_percent_of_the_mean_size": 1.9, "mean_absolute_difference_in_changes_between_members_as_percent_of_their_mean_size": 16.7}, "r²SCAN+rVV10 against HSE06": {"on_each_member's_sign": {"agree": 2, "disagree": 0}, "on_each_pair's_order": {"agree": 1, "disagree": 0}, "mean_difference": -0.05, "mean_absolute_difference_as_percent_of_the_mean_size": 2.1, "mean_absolute_difference_in_changes_between_members_as_percent_of_their_mean_size": 18.5}, "RPBE against HSE06": {"on_each_member's_sign": {"agree": 2, "disagree": 0}, "on_each_pair's_order": {"agree": 1, "disagree": 0}, "mean_difference": 0.59, "mean_absolute_difference_as_percent_of_the_mean_size": 24.6, "mean_absolute_difference_in_changes_between_members_as_percent_of_their_mean_size": 22.2}}}]}